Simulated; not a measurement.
{"formula": "Cu2PdF8", "space_group": "P2_1/c", "property": "orbital make-up of the electronic states", "method": {"name": "r²SCAN+U (U = 3 eV on Cu), with Löwdin's projections of the states", "program": "our DFT code", "known_error": "In our tests on eleven compounds of Cr to Ni, VASP's U, which acts on other orbitals than our DFT code's, gave the d states 1 to 9 points more of the valence edge, in one made the lowest empty state another band's, and moved the d states' centre up by up to 0.4 eV and the anion's p down by up to 0.6 in the five where those were compared, while another choice of orbitals often changes a share by 10 to 60% of itself."}, "notes": ["Our DFT code projects the states on free atoms' orbitals, made orthogonal by Löwdin's method, and our own script averages over energy, so counts and shares are approximate.", "A shell's centre is the mean energy of the middle 80% of its filled states, over all its element's atoms, and its marks are the means around their 10% and 90% points. Its count includes its share of the bonds, so a formally empty shell has one too.", "What a shell has below the lowest energy that is counted, as in the 2s bands of N, O and F, is left out, so its count can be short.", "Energies are from the valence-band top, and states are counted down to −12 eV. A shell may have gaps between its marks, so its centre is a mean and needn't be a level. Weight in a distant band can pull a mark far out, and the centre too.", "The U lowers the filled states of the shell that it acts on and raises the empty ones, so these figures depend on its size.", "The shares of the highest filled and the lowest empty state are means over any states that are degenerate with them. Those within 0.3 eV can differ, since a flatter band nearby can outweigh that state.", "The rest of the states lies in shells that aren't named, such as most elements' outer s, or in no orbital, as between the atoms. Most metals' empty p shells aren't projected on, so their neighbours' counts and shares take in part of that weight.", "The remaining notes are on the crystal's structure and ground state.", "In our tests on five chlorides and bromides, the gap in r²SCAN with a U was up to 1.5 eV too narrow. We have tested no fluoride, whose gap may be several eV too narrow.", "r²SCAN+U can choose the wrong magnetic order, or give one to a crystal that really has none.", "Where Cu is beyond divalent, the gap and the moments can be false: r²SCAN with a U gave both to LaCuO₃, whose films are paramagnetic metals (Wang et al., arXiv:2504.07369, 2025)."], "caution": "The crystal's structure or ground state is in some doubt; see the notes after the results.", "values": {"filled_shells": {"Cu 3d": {"electrons_per_atom": 9.1, "centre_eV": -2.75, "lower_mark_eV": -5.2, "upper_mark_eV": -0.8}, "Pd 4d": {"electrons_per_atom": 7.5, "centre_eV": -3.62, "lower_mark_eV": -6.5, "upper_mark_eV": -0.5}, "F 2p": {"electrons_per_atom": 5.6, "centre_eV": -3.01, "lower_mark_eV": -5.6, "upper_mark_eV": -0.8}}, "shares_within_0.3_eV_of_the_valence_band_top_percent": {"F 2p": 51, "Cu 3d": 31, "Pd 4d": 16, "the rest": 2}, "shares_within_0.3_eV_of_the_conduction_band_bottom_percent": {"Pd 4d": 49, "F 2p": 39, "Cu 3d": 6, "the rest": 6}, "shares_of_the_highest_filled_state_percent": {"F 2p": 48, "Cu 3d": 29, "Pd 4d": 20, "the rest": 3}, "shares_of_the_lowest_empty_state_percent": {"Pd 4d": 52, "F 2p": 40, "Cu 3d": 1, "the rest": 7}}, "structure": {"cell": {"a": 4.859, "b": 11.745, "c": 5.265, "beta": 114.74}, "sites": [["Cu", "4e", 0.3036, 0.1701, 0.612], ["Pd", "2a", 0, 0, 0], ["F", "4e", 0.0097, 0.5904, 0.1985], ["F", "4e", 0.0708, 0.137, 0.8329], ["F", "4e", 0.5032, 0.7206, 0.11], ["F", "4e", 0.5767, 0.0244, 0.7838]], "relaxed_in": "r²SCAN+U (U = 3 eV on Cu)", "starting_structure": "a guess, made by putting other elements into another crystal's structure, and relaxing or resizing it with learned potentials"}, "ground_state": {"method": "r²SCAN+U", "program": "our DFT code", "energy_above_hull_meV_per_atom": 31, "magnetic_order": "antiferromagnetic"}, "notes_on_the_results": {"notes": ["The remaining notes are on the crystal's structure and ground state.", "The crystal's relaxation moved far from the starting structure.", "The electrons with a U may settle in several states, and this is the lowest that a search found in this cell."]}, "run_times": {"this_property": ["Our DFT code, r²SCAN+U single point with density of states (22 atoms, 108 k-points, 780-point k-mesh for the density of states, spin-polarised): 18 min on 16 vCPUs (AMD EPYC)."]}}